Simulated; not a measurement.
{"formula": "Ba3RuO6", "space_group": "C2/m", "property": "shifts of the vibrations at Γ with pressure", "method": {"name": "harmonic modes at Γ, from force constants by displacements in r²SCAN, in cells with 2% less and more volume, with the shape and atoms relaxed, in the same magnetic order", "program": "The DFT code, with our own scripts for the modes and their slopes", "known_error": "In our only test on a metal, Sb, the slope was nearly twice the measured one, while in 14 insulators without moments, half of 62 measured slopes, all under 10 cm⁻¹ per GPa, were met within 0.4."}, "notes": ["A Grüneisen parameter is −d ln ν/d ln V, and a slope is that times the frequency over the bulk modulus, both at zero pressure and 0 K.", "In our tests, two codes' Grüneisen parameters differed by up to 0.15 for lines above 170 cm⁻¹, and mostly by up to 0.4 for those from 90 to 150, and none under 90 was compared. For a line near 90 cm⁻¹ that pressure softens fast, they were −5.9 and −4.4.", "In our tests on 20 non-magnetic metals in r²SCAN, 1.5 times the k-points along each axis changed the highest line's Grüneisen parameter by 3% or less in 18, and by 10 and 14% in the other two.", "The cell's angles change too, so the axes' changes needn't add up to the volume's.", "The k-points can move a metal's low modes far: in our tests a denser mesh raised one by half in one metal, and made a large imaginary one real in another.", "Wavevectors q are in the reciprocal axes of the conventional cell.", "The remaining notes are on the crystal's structure and ground state.", "Without a U, r²SCAN can turn an insulating oxide or halide with moments into a metal.", "r²SCAN can give a metal moments that are too large, or that the real one lacks, and can choose the wrong order."], "caution": "Some of these results are doubtful; see the notes after them.", "values": {"highest_mode_slope_cm-1_per_GPa": 6.9, "highest_mode_gruneisen_parameter": 0.91, "least_gruneisen_parameter_of_modes_from_50_cm-1": 0.23, "modes": [{"frequency_cm-1": 62, "symmetry": "Bg", "allowed_in": "Raman", "gruneisen_parameter": 4.0, "slope_cm-1_per_GPa": 2.7, "kinetic_energy_and_motion": "Ba 61%, O 39%"}, {"frequency_cm-1": 94, "symmetry": "Au", "allowed_in": "infrared", "gruneisen_parameter": 3.6, "slope_cm-1_per_GPa": 3.6, "kinetic_energy_and_motion": "Ba 62%, O 28%"}, {"frequency_cm-1": 96, "symmetry": "Ag", "allowed_in": "Raman", "gruneisen_parameter": 1.7, "slope_cm-1_per_GPa": 1.8, "kinetic_energy_and_motion": "Ba 100%"}, {"frequency_cm-1": 102, "symmetry": "Bg", "allowed_in": "Raman", "gruneisen_parameter": 1.8, "slope_cm-1_per_GPa": 2.0, "kinetic_energy_and_motion": "O 80%, Ba 20%; turns RuO₆ groups"}, {"frequency_cm-1": 107, "symmetry": "Ag", "allowed_in": "Raman", "gruneisen_parameter": 2.2, "slope_cm-1_per_GPa": 2.6, "kinetic_energy_and_motion": "Ba 99%"}, {"frequency_cm-1": 108, "symmetry": "Bu", "allowed_in": "infrared", "gruneisen_parameter": 1.9, "slope_cm-1_per_GPa": 2.2, "kinetic_energy_and_motion": "Ba 87%"}, {"frequency_cm-1": 121, "symmetry": "Bu", "allowed_in": "infrared", "gruneisen_parameter": 2.0, "slope_cm-1_per_GPa": 2.6, "kinetic_energy_and_motion": "Ba 82%"}, {"frequency_cm-1": 121, "symmetry": "Au", "allowed_in": "infrared", "gruneisen_parameter": 0.8, "slope_cm-1_per_GPa": 1.1, "kinetic_energy_and_motion": "Ba 59%, O 35%"}, {"frequency_cm-1": 131, "symmetry": "Bu", "allowed_in": "infrared", "gruneisen_parameter": 2.4, "slope_cm-1_per_GPa": 3.4, "kinetic_energy_and_motion": "Ba 43%, O 37%, Ru 19%"}, {"frequency_cm-1": 147, "symmetry": "Bg", "allowed_in": "Raman", "gruneisen_parameter": 0.3, "slope_cm-1_per_GPa": 0.5, "kinetic_energy_and_motion": "O 81%, Ba 19%; turns RuO₆ groups"}, {"frequency_cm-1": 158, "symmetry": "Bu", "allowed_in": "infrared", "gruneisen_parameter": 2.7, "slope_cm-1_per_GPa": 4.5, "kinetic_energy_and_motion": "Ba 48%, O 28%, Ru 24%"}, {"frequency_cm-1": 194, "symmetry": "Ag", "allowed_in": "Raman", "gruneisen_parameter": 2.41, "slope_cm-1_per_GPa": 5.0, "kinetic_energy_and_motion": "O 99%; turns RuO₆ groups"}, {"frequency_cm-1": 200, "symmetry": "Au", "allowed_in": "infrared", "gruneisen_parameter": 1.13, "slope_cm-1_per_GPa": 2.4, "kinetic_energy_and_motion": "O 81%; bends RuO₆ groups"}, {"frequency_cm-1": 249, "symmetry": "Au", "allowed_in": "infrared", "gruneisen_parameter": 0.58, "slope_cm-1_per_GPa": 1.5, "kinetic_energy_and_motion": "O 96%; bends RuO₆ groups"}, {"frequency_cm-1": 282, "symmetry": "Bu", "allowed_in": "infrared", "gruneisen_parameter": 1.0, "slope_cm-1_per_GPa": 3.0, "kinetic_energy_and_motion": "O 95%; bends RuO₆ groups"}, {"frequency_cm-1": 344, "symmetry": "Au", "allowed_in": "infrared", "gruneisen_parameter": 0.3, "slope_cm-1_per_GPa": 1.1, "kinetic_energy_and_motion": "O 54%, Ru 45%; bends RuO₆ groups"}, {"frequency_cm-1": 345, "symmetry": "Bu", "allowed_in": "infrared", "gruneisen_parameter": 0.26, "slope_cm-1_per_GPa": 0.9, "kinetic_energy_and_motion": "O 53%, Ru 46%; bends RuO₆ groups"}, {"frequency_cm-1": 349, "symmetry": "Ag", "allowed_in": "Raman", "gruneisen_parameter": 0.23, "slope_cm-1_per_GPa": 0.9, "kinetic_energy_and_motion": "O 100%; bends RuO₆ groups"}, {"frequency_cm-1": 367, "symmetry": "Bu", "allowed_in": "infrared", "gruneisen_parameter": 0.31, "slope_cm-1_per_GPa": 1.2, "kinetic_energy_and_motion": "O 64%, Ru 34%; bends RuO₆ groups"}, {"frequency_cm-1": 371, "symmetry": "Bg", "allowed_in": "Raman", "gruneisen_parameter": 0.3, "slope_cm-1_per_GPa": 1.2, "kinetic_energy_and_motion": "O 100%; bends RuO₆ groups"}, {"frequency_cm-1": 398, "symmetry": "Ag", "allowed_in": "Raman", "gruneisen_parameter": 0.53, "slope_cm-1_per_GPa": 2.2, "kinetic_energy_and_motion": "O 100%; bends RuO₆ groups"}, {"frequency_cm-1": 425, "symmetry": "Bg", "allowed_in": "Raman", "gruneisen_parameter": 2.26, "slope_cm-1_per_GPa": 10.3, "kinetic_energy_and_motion": "O 100%; stretches Ru–O antisymmetrically"}, {"frequency_cm-1": 475, "symmetry": "Ag", "allowed_in": "Raman", "gruneisen_parameter": 1.15, "slope_cm-1_per_GPa": 5.8, "kinetic_energy_and_motion": "O 100%; stretches Ru–O antisymmetrically"}, {"frequency_cm-1": 500, "symmetry": "Au", "allowed_in": "infrared", "gruneisen_parameter": 1.45, "slope_cm-1_per_GPa": 7.7, "kinetic_energy_and_motion": "O 90%; stretches Ru–O antisymmetrically"}, {"frequency_cm-1": 507, "symmetry": "Bu", "allowed_in": "infrared", "gruneisen_parameter": 1.32, "slope_cm-1_per_GPa": 7.1, "kinetic_energy_and_motion": "O 90%; stretches Ru–O antisymmetrically"}, {"frequency_cm-1": 518, "symmetry": "Bu", "allowed_in": "infrared", "gruneisen_parameter": 1.41, "slope_cm-1_per_GPa": 7.8, "kinetic_energy_and_motion": "O 89%; stretches Ru–O antisymmetrically"}, {"frequency_cm-1": 704, "symmetry": "Ag", "allowed_in": "Raman", "gruneisen_parameter": 0.91, "slope_cm-1_per_GPa": 6.9, "kinetic_energy_and_motion": "O 100%; stretches Ru–O symmetrically"}], "bulk_modulus_GPa": 94, "percent_change_of_axes_for_1_percent_of_volume": {"a": 0.28, "b": 0.34, "c": 0.28}}, "structure": {"cell": {"a": 10.41, "b": 6.052, "c": 6.326, "beta": 123.18}, "sites": [["Ba", "2a", 0, 0, 0], ["Ba", "4i", 0.2394, 0, 0.7228], ["Ru", "2d", 0, 0.5, 0.5], ["O", "4i", 0.2955, 0, 0.2082], ["O", "8j", 0.0558, 0.2746, 0.3478]], "relaxed_in": "r²SCAN", "starting_structure": "a calculated one from the Alexandria database"}, "ground_state": {"method": "r²SCAN", "program": "dft", "energy_above_hull_meV_per_atom": 59, "magnetic_order": "antiferromagnetic", "kind_of_order_is_decided_in_this_method": false}, "notes_on_the_results": {"notes": ["If it's really a metal, free electrons largely hide the infrared lines.", "Its harmonic spectrum, by frozen waves, has a mode of 33i cm⁻¹ at q = (1/2, 1/2, 0), so the crystal may distort at 0 K, and all of this is for the undistorted structure. r²SCAN can invent an imaginary mode in a magnetic metal: in our test it gave a stable ferromagnet (hcp Co) a large one, in two programs.", "The remaining notes are on the crystal's structure and ground state.", "The magnetic order is undecided, since the lowest states are too close to rank with confidence.", "The ground state leaves out spin–orbit coupling, which is strong on Ru, and can change or remove the moments, and with them the order and any gap."]}, "run_times": {"this_property": ["r²SCAN relaxation in a fixed cell, 7 runs (20 atoms, 256 k-points, spin-polarised): from 44 s to 57 s (both of those: 4 steps) on 16 vCPUs (AMD EPYC), summing to 5.9 min.", "r²SCAN finite-difference Γ-point phonons with their ground state, 3 runs (20 atoms, 256 k-points, spin-polarised): 73 to 94 min each on 16 vCPUs (AMD EPYC), summing to 4.3 h.", "Together these used 70 vCPU-hours."]}}